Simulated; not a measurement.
{"formula": "Na4CdUO6", "space_group": "C2/m", "property": "spin–orbit splittings at the band edges", "method": {"name": "r²SCAN with spin–orbit coupling", "program": "dft", "known_error": "In our tests on 11 semiconductors with no atom heavier than tellurium, r²SCAN's split-off energies were typically 5% under the measured ones (in Carrier and Wei, arXiv:cond-mat/0403409), while its gaps are usually too narrow, and its spin splittings have had only one test against measurement (Sakano et al., arXiv:1205.3005)."}, "notes": ["The bands, and so the gap, were made self-consistent with spin–orbit coupling, with no atom moved.", "The crystal has an inversion, which with time reversal keeps every level twofold, so no band's spins are split.", "Coordinates of k are in the reciprocal axes of the conventional cell.", "The remaining notes are on the crystal's structure and ground state.", "Where empty 5f levels set the gap, that in r²SCAN can be far narrower than a hybrid functional's, and we haven't tested it against measurement.", "With spin–orbit coupling a gap in r²SCAN is usually too narrow, so it needn't be nearer the real one than the gap without."], "structure": {"cell": {"a": 5.683, "b": 10.219, "c": 5.651, "beta": 109.85}, "sites": [["Na", "4g", 0, 0.3211, 0], ["Na", "4h", 0, 0.1707, 0.5], ["Cd", "2a", 0, 0, 0], ["U", "2d", 0, 0.5, 0.5], ["O", "4i", 0.2804, 0, 0.7196], ["O", "8j", 0.2337, 0.3532, 0.7358]], "relaxed_in": "r²SCAN", "starting_structure": "a calculated one, made by putting other elements into a structure from the Materials Project or the Crystallography Open Database and relaxing it with the learned potential PET-OMat"}, "values": {"r²SCAN_gap_without_the_coupling_eV": 2.26, "r²SCAN_gap_with_the_coupling_eV": 2.08, "valence_top_at": "zone-boundary point k = (0, 0, 0.5)", "conduction_bottom_at": "zone-boundary point k = (0.5, 0.5, −0.5)", "valence_spin_splitting_meV": 0, "valence_spin_splitting_coefficient_α_eV_Å": 0, "conduction_spin_splitting_meV": 0, "conduction_spin_splitting_coefficient_α_eV_Å": 0}, "ground_state": {"method": "r²SCAN", "program": "dft", "energy_above_hull_meV_per_atom": 16, "magnetic_order": "none"}, "notes_on_the_results": {"notes": ["Without the coupling, neither edge is a threefold level that lies clear of the other bands, so no split-off energy is given."]}, "run_times": {"this_property": ["r²SCAN+SOC single point with band energies (12 atoms, 4×4×4 k-mesh, with a search for the band edges over many further k-points): 11 s on 16 vCPUs (Intel Xeon)."]}}